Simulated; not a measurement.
{"formula": "HfGe", "space_group": "Fm-3m", "property": "Bader charges", "method": {"name": "r²SCAN, with Bader's analysis of the density", "program": "our DFT code", "known_error": "In our tests on over 100 crystals, our DFT code's and VASP's mean charges of an element differed by 0.01 e in the median, and by about 0.3 e at most, in perchlorates, where our DFT code's match a calculation with all the electrons."}, "notes": ["A Bader charge is not an oxidation state: in a salt it's usually smaller, and in an alloy it also counts how the atoms share the space.", "Our own script averages the atoms' charges, and gives any maximum of the density on a bond between two like atoms of a non-metal or metalloid to those atoms.", "Electrons between the atoms, as in an electride, count as an atom's unless the density has a maximum there.", "The values leave out spin–orbit coupling."], "values": {"mean_charges_e": {"Hf": 1.62, "Ge": -1.62}, "mean_basin_volumes_Å3": {"Hf": 14.7, "Ge": 25.1}}, "structure": {"cell": {"a": 5.417}, "sites": [["Hf", "4a", 0, 0, 0], ["Ge", "4b", 0.5, 0.5, 0.5]], "relaxed_in": "r²SCAN", "starting_structure": "a calculated one from the Open Quantum Materials Database"}, "ground_state": {"method": "r²SCAN", "program": "our DFT code", "energy_above_hull_meV_per_atom": 6, "magnetic_order": "none"}, "run_times": {"this_property": ["Our DFT code, r²SCAN single point with Bader charges (2 atoms, 17×17×17 k-mesh): 5 s on 4 vCPUs (AMD EPYC)."]}}